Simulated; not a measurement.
{"material": "amorphous Y₀.₉Ba₀.₁O₀.₈₈N₀.₃₈ on 4H-SiC", "family": "amorphous insulators on GaN and silicon carbide", "design": {"channel": "4H-SiC", "host": "Y", "guest": "Ba", "share": 0.1, "nitrogen": 0.3}, "what": "one cell of amorphous Y₀.₉Ba₀.₁O₀.₈₈N₀.₃₈", "formula": "Ba4Y38N16O37", "method": "Quenched from the melt with the learned potential PET-MAD, which also gave the vibrations, and relaxed with its cell in r²SCAN (our DFT code). The gap with vibrations is from one snapshot, so its difference from the gap at rest is noisy. A gap is at Γ. It passes over one filled level for every 20 anions, and up to as many empty ones that are spread over fewer than ten atoms. The optical permittivity is from r²SCAN in VASP.", "check_against_measurements": {"summary": "Barriers for holes were compared with 18 photoemission values from three groups, mostly of simple oxides on GaN. A change of insulator within one group's values was 0.63 eV off, against 1.03 eV for predicting no change, but among the metal oxides alone it was hardly better than predicting no change. Barriers for electrons failed the same check (1.6 eV off, no better than no change), and oxynitrides, the interface's own dipole and the other properties are unchecked.", "properties": {"barrier for holes": {"bar": "missed, with an error in a change of 0.63 eV, where 0.5 was allowed and predicting no change gives 1.03", "least_change_taken_as_resolved": "0.65 eV"}}, "failed": {"barrier for electrons": "an error in a change of 1.63 eV, against a bar of 0.50 and 1.60 for predicting no change"}}, "known_limit": "Against 12 measured cases on GaN and SiC, ten of this method's conduction edges were within about 0.8 eV, as often high as low. MgO's was about 3 eV too low, and that of an oxide of Al and Ti 1.5 eV too high. So a change in the barrier for electrons between insulators was no better than predicting none.", "caveats": ["By our own rule, a cell is partly crystallised if its cations' strongest Bragg peak is over half a perfect crystal's. Glassy ones have 0.15 to 0.4 of it, and some lie between.", "The hybrid's gaps of these glasses can miss those of real films by about 2 eV either way. Silica's is 9.9 eV against a measured 8.9 (Afanas'ev and Stesmans, 2000), and MgO's barriers on GaN are 2.3 eV for holes and 0.1 for electrons, against a measured 1.2 and 2.8 (Supardan and colleagues, 2019)."], "quench_ps": 13.8, "partly_crystallised": true, "density_g_cm3": 4.898, "optical_permittivity_zz": 4.632, "gap_ev": {"r2scan": 2.289, "hse06": 2.99, "dielectric_dependent_pbe0": 3.463, "dielectric_dependent_pbe0_with_vibrations": 3.253}, "cations": {"Ba": {"anions_around": 5.75, "median_bond_angstrom": 2.737}, "Y": {"anions_around": 5.447, "median_bond_angstrom": 2.289}}, "largest_force_left_ev_angstrom": 0.063, "structure_from_learned_potential": {"lattice_angstrom": [[11.764, 0.0, 0.0], [0.0, 11.764, 0.0], [0.0, 0.0, 11.764]], "sites_fractional": [["O", 0.1581, 0.9601, 0.9483], ["O", 0.5283, 0.9399, 0.0922], ["Y", 0.0426, 0.2972, 0.8357], ["Y", 0.2749, 0.5767, 0.1105], ["Y", 0.5149, 0.5586, 0.2894], ["N", 0.1514, 0.6239, 0.5028], ["Y", 0.3081, 0.7945, 0.3427], ["Y", 0.6519, 0.5723, 0.6414], ["Y", 0.8163, 0.1248, 0.8537], ["Y", 0.7255, 0.0803, 0.46], ["Y", 0.9141, 0.8268, 0.3843], ["Ba", 0.7268, 0.8497, 0.9709], ["O", 0.5085, 0.4222, 0.6623], ["O", 0.9482, 0.8604, 0.0204], ["Y", 0.1364, 0.8418, 0.0984], ["Y", 0.5889, 0.3553, 0.8183], ["Y", 0.5899, 0.7956, 0.4411], ["N", 0.8805, 0.1768, 0.4814], ["O", 0.055, 0.7091, 0.737], ["N", 0.7673, 0.4622, 0.5304], ["N", 0.4797, 0.201, 0.1237], ["Y", 0.9349, 0.0557, 0.1005], ["Y", 0.5729, 0.5923, 0.9803], ["O", 0.8223, 0.6502, 0.7033], ["N", 0.3769, 0.9667, 0.7015], ["Ba", 0.5595, 0.3163, 0.4734], ["O", 0.3932, 0.4377, 0.3814], ["O", 0.974, 0.1819, 0.9649], ["Y", 0.5642, 0.0855, 0.9875], ["N", 0.7574, 0.896, 0.4662], ["N", 0.0472, 0.1658, 0.2071], ["Ba", 0.187, 0.5667, 0.821], ["Y", 0.842, 0.5067, 0.8469], ["Y", 0.0911, 0.5508, 0.3446], ["Y", 0.831, 0.3013, 0.6228], ["O", 0.646, 0.414, 0.267], ["Y", 0.2909, 0.3112, 0.2961], ["O", 0.3191, 0.1325, 0.3447], ["N", 0.7493, 0.1156, 0.0507], ["Y", 0.1643, 0.7932, 0.6036], ["Y", 0.4017, 0.8108, 0.0486], ["Y", 0.1224, 0.3223, 0.5759], ["Y", 0.3548, 0.2912, 0.7143], ["O", 0.7761, 0.3182, 0.8154], ["O", 0.8718, 0.9435, 0.7819], ["O", 0.6547, 0.5272, 0.82], ["O", 0.174, 0.6735, 0.2349], ["O", 0.3181, 0.6891, 0.6712], ["O", 0.0091, 0.9178, 0.249], ["N", 0.4723, 0.1985, 0.8454], ["N", 0.9917, 0.4204, 0.6794], ["N", 0.2867, 0.9137, 0.1946], ["O", 0.517, 0.7527, 0.907], ["Y", 0.451, 0.0358, 0.2468], ["Y", 0.0294, 0.8638, 0.8451], ["O", 0.4328, 0.671, 0.4186], ["O", 0.9521, 0.1755, 0.7207], ["Y", 0.05, 0.3321, 0.0983], ["O", 0.2099, 0.1786, 0.6638], ["N", 0.4518, 0.6447, 0.1331], ["N", 0.2259, 0.7121, 0.9932], ["O", 0.2097, 0.9066, 0.4536], ["Y", 0.6521, 0.2431, 0.185], ["Y", 0.7904, 0.8325, 0.65], ["O", 0.1228, 0.9572, 0.7079], ["O", 0.4707, 0.4383, 0.9475], ["Y", 0.002, 0.0515, 0.5927], ["O", 0.1132, 0.1337, 0.4638], ["O", 0.2536, 0.4251, 0.6446], ["O", 0.7633, 0.6191, 0.9979], ["O", 0.9285, 0.6374, 0.3847], ["O", 0.4564, 0.9148, 0.3906], ["O", 0.9735, 0.8506, 0.554], ["O", 0.431, 0.1842, 0.5823], ["Y", 0.2428, 0.054, 0.814], ["Y", 0.7876, 0.5105, 0.3536], ["O", 0.6786, 0.1716, 0.6201], ["Y", 0.3017, 0.0608, 0.5338], ["N", 0.9952, 0.4531, 0.9544], ["Y", 0.9892, 0.2567, 0.3541], ["O", 0.1406, 0.3713, 0.3976], ["Y", 0.4537, 0.7942, 0.733], ["Y", 0.9649, 0.5905, 0.5965], ["Y", 0.3649, 0.2982, 0.0049], ["Ba", 0.9401, 0.6212, 0.0985], ["N", 0.2342, 0.3851, 0.131], ["O", 0.6673, 0.6519, 0.3433], ["N", 0.6079, 0.7591, 0.6269], ["O", 0.6136, 0.1372, 0.3258], ["Y", 0.5356, 0.0795, 0.7068], ["O", 0.227, 0.2644, 0.8749], ["O", 0.6531, 0.013, 0.836], ["Y", 0.1551, 0.0327, 0.3019], ["Y", 0.3275, 0.5576, 0.536], ["O", 0.9498, 0.4237, 0.2488]]}, "structure_after_r2scan": {"lattice_angstrom": [[11.775, 0.205, 0.45], [0.205, 11.603, -0.151], [0.45, -0.151, 11.795]], "sites_fractional": [["O", 0.113, 0.9684, 0.9678], ["O", 0.5365, 0.9483, 0.1019], ["Y", 0.0352, 0.2924, 0.8176], ["Y", 0.2994, 0.5741, 0.087], ["Y", 0.5285, 0.5688, 0.2889], ["N", 0.172, 0.6391, 0.4736], ["Y", 0.2817, 0.7644, 0.3377], ["Y", 0.6469, 0.5774, 0.6393], ["Y", 0.8131, 0.1222, 0.8536], ["Y", 0.7258, 0.0791, 0.4543], ["Y", 0.9187, 0.8188, 0.3927], ["Ba", 0.7291, 0.8495, 0.9893], ["O", 0.4947, 0.4339, 0.665], ["O", 0.9528, 0.8102, 0.0288], ["Y", 0.1352, 0.8239, 0.0996], ["Y", 0.5832, 0.3565, 0.8029], ["Y", 0.5834, 0.8071, 0.4569], ["N", 0.8856, 0.1647, 0.4694], ["O", 0.0579, 0.6981, 0.7339], ["N", 0.7404, 0.443, 0.5257], ["N", 0.4776, 0.2147, 0.1356], ["Y", 0.964, 0.0541, 0.0815], ["Y", 0.573, 0.5965, 0.9734], ["O", 0.8164, 0.6536, 0.6911], ["N", 0.3647, 0.9685, 0.7176], ["Ba", 0.5554, 0.3184, 0.4753], ["O", 0.4039, 0.4459, 0.3734], ["O", 0.9764, 0.1771, 0.9487], ["Y", 0.5639, 0.0884, 0.9864], ["N", 0.7565, 0.8944, 0.4775], ["N", 0.0623, 0.1624, 0.1902], ["Ba", 0.1883, 0.5634, 0.8259], ["Y", 0.8393, 0.5041, 0.8349], ["Y", 0.0997, 0.5373, 0.3278], ["Y", 0.8275, 0.2944, 0.6139], ["O", 0.6631, 0.4242, 0.2563], ["Y", 0.3141, 0.3131, 0.2852], ["O", 0.324, 0.1348, 0.3451], ["N", 0.7436, 0.1169, 0.0409], ["Y", 0.1706, 0.7962, 0.6063], ["Y", 0.4106, 0.8212, 0.0627], ["Y", 0.1288, 0.3174, 0.5657], ["Y", 0.3402, 0.2969, 0.7272], ["O", 0.7701, 0.3169, 0.8113], ["O", 0.8609, 0.9263, 0.8104], ["O", 0.6519, 0.5252, 0.8119], ["O", 0.1704, 0.6649, 0.2134], ["O", 0.3131, 0.6897, 0.6725], ["O", 0.0198, 0.9114, 0.2578], ["N", 0.4677, 0.2067, 0.8491], ["N", 0.9816, 0.4188, 0.6619], ["N", 0.2846, 0.9016, 0.2007], ["O", 0.5308, 0.7635, 0.9121], ["Y", 0.4736, 0.046, 0.2614], ["Y", 0.0173, 0.8487, 0.8517], ["O", 0.4311, 0.689, 0.4166], ["O", 0.9399, 0.1665, 0.7104], ["Y", 0.0776, 0.3238, 0.0731], ["O", 0.1873, 0.1938, 0.6952], ["N", 0.4577, 0.6509, 0.1405], ["N", 0.2589, 0.7222, 0.9774], ["O", 0.2149, 0.9067, 0.4565], ["Y", 0.6597, 0.2503, 0.1753], ["Y", 0.7727, 0.8395, 0.663], ["O", 0.1096, 0.9531, 0.7173], ["O", 0.4483, 0.4544, 0.9472], ["Y", 0.0051, 0.0444, 0.5821], ["O", 0.1245, 0.1365, 0.4715], ["O", 0.2494, 0.4267, 0.638], ["O", 0.756, 0.6135, 0.9881], ["O", 0.935, 0.626, 0.4015], ["O", 0.4803, 0.968, 0.4338], ["O", 0.9736, 0.8425, 0.5596], ["O", 0.4194, 0.19, 0.5936], ["Y", 0.2146, 0.0525, 0.8218], ["Y", 0.7922, 0.5068, 0.3611], ["O", 0.6678, 0.1764, 0.6154], ["Y", 0.3212, 0.0513, 0.5253], ["N", 0.9901, 0.45, 0.9433], ["Y", 0.9984, 0.2554, 0.3441], ["O", 0.1484, 0.3649, 0.389], ["Y", 0.4354, 0.793, 0.7549], ["Y", 0.9769, 0.6025, 0.5929], ["Y", 0.3673, 0.2993, 0.0061], ["Ba", 0.9177, 0.5986, 0.1013], ["N", 0.2375, 0.3971, 0.1385], ["O", 0.6736, 0.6569, 0.3564], ["N", 0.5937, 0.7677, 0.6375], ["O", 0.6283, 0.1432, 0.3167], ["Y", 0.5274, 0.0762, 0.7064], ["O", 0.2084, 0.2768, 0.9076], ["O", 0.6481, 0.0151, 0.8258], ["Y", 0.165, 0.0283, 0.3], ["Y", 0.3331, 0.5587, 0.5322], ["O", 0.9574, 0.4195, 0.253]]}, "run_times": ["r²SCAN and HSE06 on the channel's crystal in our DFT code (8 atoms): 8 s on 16 vCPUs (Intel Xeon).", "melt, quench and vibrations of the glass with PET-MAD, 6 runs (95 atoms): 1,843 to 1,919 s each on 4 vCPUs (AMD EPYC).", "r²SCAN relaxation of the glass in our DFT code, 6 runs (95 atoms): 314 to 1,326 s each on 16 vCPUs (Intel Xeon).", "levels of the glass in our DFT code, once with HSE06 and twice with dielectric-dependent PBE0, 6 runs (95 atoms): 331 to 660 s each on 16 vCPUs (Intel Xeon).", "melt and quench of the insulator on the channel with PET-MAD, 10 runs (269 atoms): 555 to 1,448 s each on 16 vCPUs (AMD EPYC, Intel Xeon).", "r²SCAN relaxation of the stack in our DFT code, 10 runs (365 atoms): 261 to 957 s each on 16 vCPUs (Intel Xeon)."]}